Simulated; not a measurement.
{"formula": "CsRbNpCl6", "space_group": "P-31c", "property": "Bader charges", "method": {"name": "r²SCAN+U (U = 1 eV on Np), with Bader's analysis of the density", "program": "our DFT code", "known_error": "In our tests on over 100 crystals, our DFT code's and VASP's mean charges of an element differed by 0.01 e in the median, and by about 0.3 e at most, in perchlorates, where our DFT code's match a calculation with all the electrons."}, "notes": ["A Bader charge is not an oxidation state: in a salt it's usually smaller, and in an alloy it also counts how the atoms share the space.", "Our own script averages the atoms' charges, and gives any maximum of the density on a bond between two like atoms of a non-metal or metalloid to those atoms.", "The values leave out spin–orbit coupling.", "The remaining notes are on the crystal's structure and ground state.", "The ground state's moments on neptunium are the spins alone, without the orbital moments that spin–orbit coupling brings. The real moments on neptunium, and their order, may be quite different, or they may vanish.", "With spin–orbit coupling a gap in r²SCAN+U is usually too narrow, so it needn't be nearer the real one than the gap without.", "r²SCAN+U can choose the wrong magnetic order, or give one to a crystal that really has none."], "caution": "The crystal's structure or ground state is in some doubt; see the notes after the results.", "structure": {"cell": {"a": 8.305, "c": 11.325}, "sites": [["Cs", "2c", "1/3", "2/3", 0.25], ["Rb", "2b", 0, 0, 0], ["Np", "2d", "2/3", "1/3", 0.25], ["Cl", "12i", 0.0794, 0.4015, 0.6187]], "relaxed_in": "r²SCAN+U (U = 1 eV on Np)", "starting_structure": "a calculated one from the Alexandria database"}, "values": {"mean_charges_e": {"Cs": 0.9, "Rb": 0.9, "Np": 2.37, "Cl": -0.69}, "mean_basin_volumes_Å3": {"Cs": 40.8, "Rb": 29.3, "Np": 18.4, "Cl": 36.3}}, "ground_state": {"method": "r²SCAN+U", "program": "our DFT code", "energy_above_hull_meV_per_atom": 41, "magnetic_order": "ferromagnetic", "kind_of_order_is_decided_in_this_method": false}, "notes_on_the_results": {"notes": ["The basins leave out 9% of the cell, where the density is under 0.001 electrons per bohr³.", "The remaining notes are on the crystal's structure and ground state.", "The magnetic order is undecided, since the lowest states are too close to rank with confidence. The spins lie 7.4 Å or more apart and hardly couple, so they would be paramagnetic at all but the lowest temperatures.", "The gap depends on the order: in r²SCAN+U and on the same k-points, another state, with opposed spins and no net moment, has a gap that is 0.09 eV wider."]}, "run_times": {"this_property": ["Our DFT code, r²SCAN+U single point with Bader charges (18 atoms, 81 k-points, spin-polarised): 52 s on 16 vCPUs (Intel Xeon)."]}}